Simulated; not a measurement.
{"formula": "CsRb2CdH5", "space_group": "I4/mcm", "property": "relaxed structure and formation energy", "method": {"name": "r²SCAN", "program": "dft", "known_error": "On compounds other than oxides and halides in our tests, it missed measured formation enthalpies by 0.06 eV per atom and volumes by 1.6% on average. Its competing phases and elements may have used any of our builds. Put on one zero, their energies agreed within 0.13 meV per atom in nine of ten, but about one magnetic run in fifty ended in another state."}, "notes": ["A learned potential took the relaxation's first steps, and DFT finished it. No distortion of lower symmetry was looked for, except any that an order of spins or orbitals brings, so the crystal may be unstable against one.", "The hull is built from a list of measured and predicted phases of these elements, in the same method. Most of those were relaxed by a learned potential and then loosely by DFT, which in a few left the potential's cell as it was.", "The formation energy leaves out zero-point energy, which matters with so much hydrogen.", "A label such as H1 counts that element's sites, in the structure's order.", "The formation energy is relative to bcc Cs, bcc Rb, hcp Cd and H₂ molecules.", "Our list of phases has no other structure of this formula, so none was compared.", "The gap in r²SCAN is typically 20 to 30% too narrow, by our tests."], "structure": {"cell": {"a": 8.079, "c": 12.334}, "sites": [["Cs", "4a", 0, 0, 0.25], ["Rb", "8h", 0.1804, 0.6804, 0], ["Cd", "4b", 0, 0.5, 0.25], ["H", "4c", 0, 0, 0], ["H", "16l", 0.1269, 0.6269, 0.3413]], "relaxed_in": "r²SCAN", "before_relaxation": {"source": "a calculated one from the Alexandria database", "space_group": "I4/mcm", "cell": {"a": 8.091, "c": 12.384}, "sites": [["Cs", "4a", 0, 0, 0.25], ["Rb", "8h", 0.1813, 0.6813, 0], ["Cd", "4b", 0, 0.5, 0.25], ["H", "4c", 0, 0, 0], ["H", "16l", 0.1277, 0.6277, 0.3417]]}}, "values": {"formation_energy_eV_per_atom": -0.257, "energy_above_hull_meV_per_atom": 0, "cohesive_energy_eV_per_atom": 1.92, "band_gap_eV": 3.19, "gap_is_direct": true, "least_direct_gap_eV": 3.19, "density_g_per_cm3": 3.48, "volume_Å3_per_atom": 22.36, "magnetic_order": "none", "dimensions_of_bonding": 3, "is_polar": false, "nearest_neighbours_Å": {"Cd–H": 1.84, "Rb–H": 2.95, "Cs–H": 3.08}, "neighbours": {"Cs": "10 H (2 at 3.08 and 8 at 3.38 Å)", "Rb": "8 H (2 at 2.95, 2 at 2.97 and 4 at 3.19 Å)", "Cd": "4 H at 1.84 Å [CdH₄ tetrahedron, angles 104 to 112°]", "H1": "4 Rb at 2.97 Å and 2 Cs at 3.08 Å", "H2": "1 Cd at 1.84 Å, 3 Rb (1 at 2.95 and 2 at 3.19 Å) and 2 Cs at 3.38 Å"}, "shortest_distances_of_other_pairs_Å": {"Rb–Cd": 3.71}, "lowest_mixture_of_other_formulas": [{"formula": "Rb3CdH5", "space_group": "I4/mcm", "share_of_atoms": 0.667, "formation_energy_eV_per_atom": -0.248, "structure_is_by_analogy": true}, {"formula": "Cs3CdH5", "space_group": "I4/mcm", "share_of_atoms": 0.333, "formation_energy_eV_per_atom": -0.268, "structure_is_from": "the Materials Project"}], "energy_above_that_mixture_meV_per_atom": -3}, "notes_on_the_results": {"notes": ["The relaxed crystal is itself among the listed phases, one from Alexandria.", "No moments survive from a start with parallel spins.", "The band gap is direct, at Γ."]}, "run_times": {"relaxation_and_ground_state": ["The learned potential PET-MAD, first guess at the structure, which DFT may not use (18 atoms): 10 s on 4 vCPUs (AMD EPYC).", "r²SCAN single point, 2 runs (18 atoms): 13 s (3×3×3 k-mesh, spin-polarised) and 17 s (5×5×5 k-mesh) on 4 vCPUs (Intel Xeon).", "r²SCAN relaxation (18 atoms, 3×3×3 k-mesh, 5 steps): 12 s on 4 vCPUs (Intel Xeon).", "r²SCAN single point with band energies (18 atoms, 3×3×3 k-mesh, bands at 37 k-points): 11 s on 16 vCPUs (Intel Xeon).", "r²SCAN single point with band energies, 2 runs (18 atoms, 3×3×3 k-mesh): 8 s (bands at 10 k-points) and 9 s (bands at 11 k-points) on 4 vCPUs (Intel Xeon).", "Together these used 7.5 vCPU-minutes."]}}